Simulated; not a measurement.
{"material": "TaSi₂ on InAs(110)", "family": "semiconductors under one contact", "design": {"semiconductor": "InAs", "face": "(110)", "contact": "TaSi2"}, "name": "TaSi₂ on InAs(110)", "semiconductor": "InAs", "semiconductor_face": "(110)", "contact": "TaSi2", "contact_structure": "CrSi₂ type", "contact_space_group": "P6_222", "spin": "none, so any magnetic order is left out", "terminating_element": null, "segregated_element": null, "method": "Periodic cells of alternating semiconductor and contact, each with two interfaces and its own orientation of the contact, which takes the strain. The learned potential PET-MAD chose each cell's endings and arrangement. Our DFT code then relaxed all but the semiconductor's middle in r²SCAN (PAW, 480 eV). A barrier joins r²SCAN's Fermi level to the bulk's HSE06 band edges through the electrostatic potential in that middle, with spin–orbit coupling in the valence edge. It and the interface energy are means of the cell's two interfaces. The interface energy is against the bulk semiconductor and the strained contact, whose strain energy is the learned potential's, at the chemical potentials given, which are in the middle of any range that is left free, and against the pure element for any added atoms. That with no reservoir has each cell at the potentials that favour it least, of those that the two crystals allow. A relaxation has settled once its forces are under 0.12 eV/Å and the next step promises under 0.03 eV, or once they are under 0.35 eV/Å and two steps have gained under 0.03 eV.", "check_against_measurements": {"summary": "The calculated electron barriers were compared with 84 published values, for cleanly laid metals and a few silicides on 16 semiconductors, and their difference between two semiconductors under one contact was 0.42 eV off (root mean square), or 0.38 eV without two partly finished cases. Diamond, SiC, GaN and ZnO were then set aside, as their barriers had been 0.6 to 1.2 eV off in separate checks of changing the contact, and on the other eleven it was 0.30 eV off, against 0.58 eV for predicting none, with barriers that were 0.16 eV too low on average, and nearly 0.4 eV on ZnS, ZnTe and CdTe. The difference between two contacts on one III–V crystal was worse than predicting none, and so was that between two nitrides or other such compounds on Si or Ge. On Ge, counting a later comparison, six of the seven contacts that were calculated under 0.35 eV measure 0.49 to 0.60. The ordered alloys, InAs, GaSb, AlSb, AlP, BP, BAs, BeTe, CdSe, the polar faces of CdS, compound contacts on any of these but Si and Ge, hole barriers, interface energies and the effect of changing the face are unchecked.", "properties": {"electron barrier": {"bar": "missed, with an error in a change of 0.42 eV, against a bar of 0.40 and 1.50 for predicting no change, once two partly finished cases are counted", "least_change_taken_as_resolved": "0.45 eV"}}, "failed": {"a barrier's change between two contacts on one III–V crystal": "an error in a change of 0.22 eV, against a bar of 0.40 and 0.17 for predicting no change", "a barrier's change between two nitrides or other such compounds on Si or Ge": "an error in a change of 0.36 eV, against a bar of 0.40 and 0.26 for predicting no change"}}, "notes": ["with one cell, the barrier is that of the arrangement found, and another search could give a different one", "arsenic's chemical potential is against its layers as r²SCAN relaxed them, which lie much further apart than in grey arsenic", "every interface is clean and at 0 K; the search lets the outer 3 to 4 Å of each crystal mix, which for a reactive metal can take up most or all of the contact, as that may be only 11 Å thick", "the search is short and can miss the lowest arrangement, and the barriers have no image lowering or band bending", "the k-mesh is shifted to leave out the zone's centre, so states at a band's very edge aren't sampled; a negative barrier means that the Fermi level lies in the band, and its size is rough", "VASP supplied the band edges' small steps from the k-mesh to the true extrema, and the spin–orbit shift"], "caution": "Some of these results are doubtful; see the notes after them.", "electron_barrier_eV": -0.27, "hole_barrier_eV": 0.52, "hse06_band_gap_eV": 0.25, "interface_energy_J_per_m2": 1.59, "interface_energy_with_no_reservoir_J_per_m2": 1.65, "values_are": "means over the cells", "cells_without_a_result": 0, "barrier_standard_error_eV": 0.14, "barrier_standard_error_is": "from the 0.14 eV by which such a contact's cells usually scatter", "chemical_potentials_against_the_elements_eV": {"In": -0.39, "As": -0.39, "Ta": -0.69, "Si": -0.35}, "cells": [{"contact_face": "(0001)", "contact_strains_percent": [4.4, 2.2], "area_angstrom2": 105.5, "formula": "As50In48Si70Ta35", "electron_barrier_eV": -0.27, "hole_barrier_eV": 0.52, "interface_energy_J_per_m2": 1.59, "k_mesh": [4, 2, 1], "largest_force_eV_per_angstrom": 0.07, "relaxation_settled": true, "thickest_mixed_layer_angstrom": 0.0, "contact_atoms": 105, "contact_atoms_over_3.6_angstrom_from_the_semiconductors": 75, "structure_from_the_learned_potential": {"lattice_angstrom": [[-8.638, 0.0, 0.0], [-4.319, -12.216, 0.0], [2.099, 3.799, 41.598]], "species": ["Si", "Si", "Si", "Si", "Si", "Si", "Si", "Si", "Ta", "Si", "Si", "Ta", "Ta", "Ta", "Ta", "Ta", "Si", "Ta", "Si", "Si", "Ta", "Si", "Si", "Si", "Ta", "Si", "Si", "Si", "Si", "Ta", "As", "As", "As", "As", "In", "In", "As", "In", "In", "In", "As", "As", "In", "In", "As", "As", "In", "As", "In", "In", "As", "In", "As", "In", "As", "In", "As", "In", "As", "In", "As", "In", "As", "In", "As", "In", "As", "In", "As", "In", "As", "In", "As", "In", "As", "In", "As", "In", "As", "In", "As", "In", "As", "In", "As", "In", "As", "In", "As", "In", "As", "In", "As", "In", "As", "In", "As", "In", "As", "In", "As", "In", "As", "As", "As", "In", "As", "In", "In", "In", "As", "In", "In", "As", "In", "In", "As", "As", "As", "In", "In", "In", "In", "As", "As", "As", "As", "As", "Si", "Si", "Ta", "Si", "Si", "Si", "Ta", "Ta", "Ta", "Si", "Si", "Si", "Si", "Si", "Ta", "Si", "Si", "Si", "Ta", "Si", "Si", "Si", "Si", "Ta", "Ta", "Ta", "Si", "Ta", "Si", "Si", "Si", "Si", "Si", "Si", "Si", "Ta", "Ta", "Ta", "Ta", "Ta", "Si", "Si", "Si", "Si", "Si", "Si", "Si", "Si", "Si", "Si", "Si", "Si", "Si", "Si", "Si", "Ta", "Ta", "Ta", "Ta", "Ta", "Ta", "Ta", "Ta", "Ta", "Ta", "Si", "Si", "Si", "Si", "Si", "Si", "Si", "Si", "Si", "Si"], "cartesian_positions_angstrom": [[-7.158, -6.625, -16.661], [-7.155, -1.753, -16.642], [-9.895, -11.512, -16.631], [-2.833, -4.164, -16.632], [-9.882, -6.622, -16.625], [-5.55, -4.135, -16.62], [-5.585, -9.064, -16.613], [-11.448, -9.051, -16.607], [-4.17, -6.599, -16.672], [-1.229, -1.697, -16.593], [-7.139, -11.533, -16.575], [-8.517, -4.161, -16.658], [-8.524, -9.073, -16.647], [-4.201, -1.741, -16.637], [-4.193, -11.517, -16.617], [-1.926, -5.333, -14.547], [-5.185, -5.513, -14.559], [-6.354, -7.818, -14.519], [-3.136, -2.825, -14.509], [-7.782, -5.451, -14.507], [-10.697, -10.309, -14.473], [-8.054, -10.446, -14.485], [-7.699, -0.595, -14.487], [-3.666, -7.908, -14.487], [-6.42, -2.994, -14.458], [-5.027, -0.561, -14.471], [-9.002, -7.719, -14.471], [-4.741, -10.151, -14.468], [-9.248, -2.909, -14.448], [-2.025, -0.489, -14.396], [-4.084, -4.264, -12.915], [-10.677, -7.594, -12.854], [-6.43, -10.126, -12.789], [-7.03, -3.936, -12.02], [-0.156, -0.409, -11.939], [-9.637, -4.521, -11.933], [-10.807, -11.02, -11.91], [-4.209, -0.437, -11.918], [-6.401, -6.656, -11.847], [-10.786, -9.122, -9.99], [-8.574, -7.489, -9.968], [-4.39, -7.511, -9.931], [-6.494, -2.945, -9.62], [-2.062, -3.276, -9.626], [-4.179, -1.677, -9.605], [-8.714, -1.507, -9.528], [-6.494, -8.904, -9.267], [-10.761, -10.562, -7.662], [-8.616, -6.184, -7.612], [-4.348, -6.167, -7.61], [-6.485, -4.601, -7.567], [-4.382, 0.001, -7.549], [-6.491, -10.768, -7.495], [-12.866, -12.119, -7.481], [-2.159, -4.709, -7.462], [-6.478, -3.054, -5.399], [-8.638, -7.635, -5.399], [-2.16, -3.054, -5.399], [-4.319, -7.635, -5.399], [-6.478, -9.162, -5.399], [-4.319, -1.527, -5.399], [-10.797, -9.162, -5.399], [-8.638, -1.527, -5.399], [-4.319, 0.0, -3.239], [-6.478, -4.581, -3.239], [0.0, 0.0, -3.239], [-2.16, -4.581, -3.239], [-4.319, -6.108, -3.239], [-6.478, -10.689, -3.239], [-8.638, -6.108, -3.239], [-10.797, -10.689, -3.239], [-6.478, -9.162, -1.08], [-4.319, -1.527, -1.08], [-10.797, -9.162, -1.08], [-8.638, -1.527, -1.08], [-2.16, -3.054, -1.08], [-4.319, -7.635, -1.08], [-6.478, -3.054, -1.08], [-8.638, -7.635, -1.08], [-4.319, -6.108, 1.08], [-6.478, -10.689, 1.08], [-8.638, -6.108, 1.08], [-10.797, -10.689, 1.08], [-8.638, 0.0, 1.08], [-2.16, -4.581, 1.08], [-4.319, 0.0, 1.08], [-6.478, -4.581, 1.08], [-2.16, -3.054, 3.239], [-4.319, -7.635, 3.239], [-6.478, -3.054, 3.239], [-8.638, -7.635, 3.239], [-10.797, -9.162, 3.239], [-8.638, -1.527, 3.239], [-6.478, -9.162, 3.239], [-4.319, -1.527, 3.239], [-8.638, 0.0, 5.399], [-2.16, -4.581, 5.399], [-4.319, 0.0, 5.399], [-6.478, -4.581, 5.399], [-8.638, -6.108, 5.399], [-10.797, -10.689, 5.399], [-4.319, -6.108, 5.399], [-6.478, -10.689, 5.399], [-8.628, -1.635, 7.413], [-4.349, -1.596, 7.456], [-2.183, -3.066, 7.524], [-8.639, -7.663, 7.563], [-6.478, -3.151, 7.595], [-10.814, -9.211, 7.618], [-6.456, -9.209, 7.636], [-4.314, -7.591, 7.672], [-8.724, -5.977, 9.579], [-8.662, -0.45, 9.725], [-10.782, -10.823, 9.774], [-4.265, -5.947, 9.805], [-4.303, -0.532, 9.844], [-6.485, -10.73, 9.851], [-2.126, -4.216, 9.905], [-6.55, -4.398, 9.972], [-8.62, -2.874, 11.464], [-4.238, -10.035, 11.454], [-8.726, -9.983, 11.58], [-4.272, -2.953, 11.601], [-9.388, -7.326, 11.827], [-3.234, -7.298, 12.003], [-6.379, -7.626, 12.602], [-6.399, -0.412, 12.609], [-2.248, -0.396, 12.625], [-7.205, -4.035, 14.115], [-10.048, -4.091, 14.116], [-4.21, -8.916, 14.128], [-2.765, -6.303, 14.152], [-5.627, -11.159, 14.195], [-5.806, -6.054, 14.215], [-8.584, -11.296, 14.216], [-8.623, -6.442, 14.226], [-8.586, -1.714, 14.228], [-7.095, -9.161, 14.23], [-10.077, -8.881, 14.249], [-11.376, -11.099, 14.253], [-2.711, -1.949, 14.286], [-5.788, -1.895, 14.29], [-4.258, -4.007, 14.308], [-5.694, -8.831, 16.307], [-7.087, -11.438, 16.318], [-7.111, -6.531, 16.333], [-4.272, -6.468, 16.331], [-10.009, -11.329, 16.349], [-11.455, -8.956, 16.347], [-1.381, -1.532, 16.359], [-7.15, -1.634, 16.361], [-8.557, -8.904, 16.358], [-4.255, -11.39, 16.361], [-4.248, -1.583, 16.375], [-2.771, -4.116, 16.375], [-8.59, -4.033, 16.381], [-5.757, -3.965, 16.38], [-10.032, -6.409, 16.375], [-5.042, -2.812, 18.513], [-0.732, -0.368, 18.518], [-9.369, -10.137, 18.498], [-5.05, -7.694, 18.501], [-9.368, -5.269, 18.516], [-2.094, -2.815, 18.506], [-6.418, -0.367, 18.496], [-6.403, -10.139, 18.472], [-10.737, -7.703, 18.5], [-6.42, -5.263, 18.506], [-7.784, -2.817, 18.521], [-3.455, -0.358, 18.509], [-12.096, -10.138, 18.501], [-7.772, -7.697, 18.517], [-3.479, -5.267, 18.509], [-10.047, -4.088, 20.667], [-5.727, -1.64, 20.662], [-5.724, -11.402, 20.659], [-10.046, -8.972, 20.66], [-5.72, -6.532, 20.668], [-2.784, -1.542, 20.661], [-11.424, -11.315, 20.662], [-7.093, -8.88, 20.657], [-2.783, -6.43, 20.674], [-7.104, -3.989, 20.668], [-4.257, -4.038, 20.668], [-8.573, -1.591, 20.666], [-8.576, -11.361, 20.66], [-4.255, -8.923, 20.664], [-8.579, -6.488, 20.672], [-8.575, -4.043, 22.819], [-4.249, -1.588, 22.812], [-4.253, -11.355, 22.82], [-8.574, -8.928, 22.807], [-4.26, -6.491, 22.835], [-2.787, -4.096, 22.813], [-7.099, -1.65, 22.811], [-7.098, -11.414, 22.802], [-11.419, -8.972, 22.818], [-7.103, -6.544, 22.815], [-1.4, -1.533, 22.8], [-10.052, -11.31, 22.798], [-5.723, -8.867, 22.821], [-10.045, -6.433, 22.827], [-5.726, -3.999, 22.808]]}, "structure_relaxed_in_r2scan": {"lattice_angstrom": [[-8.638, 0.0, 0.0], [-4.319, -12.216, 0.0], [2.067, 3.752, 41.634]], "species": ["Si", "Si", "Si", "Si", "Si", "Si", "Si", "Si", "Ta", "Si", "Si", "Ta", "Ta", "Ta", "Ta", "Ta", "Si", "Ta", "Si", "Si", "Ta", "Si", "Si", "Si", "Ta", "Si", "Si", "Si", "Si", "Ta", "As", "As", "As", "As", "In", "In", "As", "In", "In", "In", "As", "As", "In", "In", "As", "As", "In", "As", "In", "In", "As", "In", "As", "In", "As", "In", "As", "In", "As", "In", "As", "In", "As", "In", "As", "In", "As", "In", "As", "In", "As", "In", "As", "In", "As", "In", "As", "In", "As", "In", "As", "In", "As", "In", "As", "In", "As", "In", "As", "In", "As", "In", "As", "In", "As", "In", "As", "In", "As", "In", "As", "In", "As", "As", "As", "In", "As", "In", "In", "In", "As", "In", "In", "As", "In", "In", "As", "As", "As", "In", "In", "In", "In", "As", "As", "As", "As", "As", "Si", "Si", "Ta", "Si", "Si", "Si", "Ta", "Ta", "Ta", "Si", "Si", "Si", "Si", "Si", "Ta", "Si", "Si", "Si", "Ta", "Si", "Si", "Si", "Si", "Ta", "Ta", "Ta", "Si", "Ta", "Si", "Si", "Si", "Si", "Si", "Si", "Si", "Ta", "Ta", "Ta", "Ta", "Ta", "Si", "Si", "Si", "Si", "Si", "Si", "Si", "Si", "Si", "Si", "Si", "Si", "Si", "Si", "Si", "Ta", "Ta", "Ta", "Ta", "Ta", "Ta", "Ta", "Ta", "Ta", "Ta", "Si", "Si", "Si", "Si", "Si", "Si", "Si", "Si", "Si", "Si"], "cartesian_positions_angstrom": [[-7.15, -6.576, -16.665], [-7.134, -1.716, -16.639], [-9.843, -11.442, -16.644], [-2.859, -4.114, -16.634], [-9.826, -6.574, -16.633], [-5.509, -4.083, -16.628], [-5.539, -9.017, -16.624], [-11.443, -8.983, -16.598], [-4.14, -6.553, -16.678], [-1.169, -1.685, -16.595], [-7.125, -11.473, -16.573], [-8.47, -4.123, -16.671], [-8.488, -9.011, -16.644], [-4.191, -1.69, -16.635], [-4.179, -11.472, -16.581], [-1.923, -5.286, -14.58], [-5.184, -5.468, -14.56], [-6.33, -7.789, -14.543], [-3.035, -2.774, -14.508], [-7.779, -5.406, -14.493], [-10.677, -10.267, -14.533], [-8.049, -10.445, -14.465], [-7.643, -0.566, -14.468], [-3.657, -7.812, -14.47], [-6.442, -2.994, -14.464], [-5.073, -0.5, -14.483], [-8.964, -7.622, -14.47], [-4.715, -10.037, -14.47], [-9.221, -2.924, -14.441], [-1.938, -0.429, -14.428], [-4.095, -4.152, -12.932], [-10.636, -7.635, -12.854], [-6.407, -10.135, -12.788], [-7.082, -4.018, -12.003], [-0.198, -0.396, -11.947], [-9.668, -4.67, -11.902], [-10.88, -11.038, -11.963], [-4.367, -0.606, -11.958], [-6.228, -6.653, -11.868], [-10.804, -9.162, -10.018], [-8.622, -7.498, -9.98], [-4.408, -7.538, -9.905], [-6.508, -2.958, -9.65], [-2.081, -3.315, -9.673], [-4.19, -1.686, -9.602], [-8.741, -1.52, -9.571], [-6.537, -8.91, -9.267], [-10.794, -10.562, -7.664], [-8.634, -6.201, -7.629], [-4.37, -6.151, -7.609], [-6.514, -4.596, -7.562], [-4.412, 0.003, -7.56], [-6.512, -10.774, -7.495], [-12.89, -12.145, -7.51], [-2.168, -4.701, -7.462], [-6.478, -3.054, -5.399], [-8.638, -7.635, -5.399], [-2.16, -3.054, -5.399], [-4.319, -7.635, -5.399], [-6.478, -9.162, -5.399], [-4.319, -1.527, -5.399], [-10.797, -9.162, -5.399], [-8.638, -1.527, -5.399], [-4.319, 0.0, -3.239], [-6.478, -4.581, -3.239], [0.0, 0.0, -3.239], [-2.16, -4.581, -3.239], [-4.319, -6.108, -3.239], [-6.478, -10.689, -3.239], [-8.638, -6.108, -3.239], [-10.797, -10.689, -3.239], [-6.478, -9.162, -1.08], [-4.319, -1.527, -1.08], [-10.797, -9.162, -1.08], [-8.638, -1.527, -1.08], [-2.16, -3.054, -1.08], [-4.319, -7.635, -1.08], [-6.478, -3.054, -1.08], [-8.638, -7.635, -1.08], [-4.319, -6.108, 1.08], [-6.478, -10.689, 1.08], [-8.638, -6.108, 1.08], [-10.797, -10.689, 1.08], [-8.638, 0.0, 1.08], [-2.16, -4.581, 1.08], [-4.319, 0.0, 1.08], [-6.478, -4.581, 1.08], [-2.16, -3.054, 3.239], [-4.319, -7.635, 3.239], [-6.478, -3.054, 3.239], [-8.638, -7.635, 3.239], [-10.797, -9.162, 3.239], [-8.638, -1.527, 3.239], [-6.478, -9.162, 3.239], [-4.319, -1.527, 3.239], [-8.638, 0.0, 5.399], [-2.16, -4.581, 5.399], [-4.319, 0.0, 5.399], [-6.478, -4.581, 5.399], [-8.638, -6.108, 5.399], [-10.797, -10.689, 5.399], [-4.319, -6.108, 5.399], [-6.478, -10.689, 5.399], [-8.617, -1.652, 7.377], [-4.357, -1.552, 7.478], [-2.198, -3.05, 7.534], [-8.636, -7.672, 7.546], [-6.458, -3.158, 7.614], [-10.823, -9.199, 7.627], [-6.445, -9.209, 7.649], [-4.314, -7.574, 7.664], [-8.716, -5.976, 9.562], [-8.652, -0.47, 9.689], [-10.828, -10.814, 9.775], [-4.242, -5.94, 9.817], [-4.289, -0.559, 9.928], [-6.43, -10.757, 9.844], [-2.106, -4.207, 9.906], [-6.544, -4.417, 9.977], [-8.58, -2.83, 11.496], [-4.242, -10.045, 11.509], [-8.73, -9.979, 11.594], [-4.242, -2.97, 11.65], [-9.342, -7.317, 11.778], [-3.185, -7.312, 11.997], [-6.38, -7.644, 12.628], [-6.433, -0.435, 12.61], [-2.167, -0.44, 12.636], [-7.223, -4.06, 14.127], [-10.031, -4.1, 14.15], [-4.238, -8.918, 14.178], [-2.755, -6.279, 14.124], [-5.664, -11.151, 14.227], [-5.786, -6.044, 14.195], [-8.567, -11.309, 14.243], [-8.623, -6.494, 14.246], [-8.601, -1.75, 14.272], [-7.094, -9.175, 14.249], [-10.083, -8.93, 14.25], [-11.389, -11.095, 14.234], [-2.72, -1.973, 14.292], [-5.799, -1.91, 14.288], [-4.261, -4.015, 14.344], [-5.731, -8.792, 16.329], [-7.083, -11.48, 16.332], [-7.097, -6.551, 16.326], [-4.265, -6.471, 16.331], [-10.03, -11.306, 16.336], [-11.436, -8.981, 16.343], [-1.417, -1.524, 16.37], [-7.13, -1.654, 16.356], [-8.572, -8.889, 16.363], [-4.233, -11.406, 16.361], [-4.277, -1.582, 16.383], [-2.754, -4.148, 16.381], [-8.595, -4.032, 16.403], [-5.782, -3.963, 16.374], [-10.035, -6.41, 16.375], [-5.07, -2.834, 18.516], [-0.748, -0.381, 18.53], [-9.385, -10.148, 18.507], [-5.06, -7.7, 18.518], [-9.392, -5.284, 18.528], [-2.091, -2.826, 18.525], [-6.413, -0.37, 18.504], [-6.415, -10.139, 18.489], [-10.741, -7.706, 18.516], [-6.419, -5.268, 18.526], [-7.771, -2.815, 18.531], [-3.447, -0.362, 18.522], [-12.083, -10.137, 18.507], [-7.76, -7.691, 18.53], [-3.459, -5.271, 18.518], [-10.065, -4.112, 20.687], [-5.744, -1.656, 20.676], [-5.732, -11.419, 20.671], [-10.06, -8.991, 20.685], [-5.737, -6.552, 20.688], [-2.779, -1.529, 20.679], [-11.42, -11.308, 20.675], [-7.085, -8.868, 20.68], [-2.773, -6.424, 20.695], [-7.102, -3.977, 20.684], [-4.265, -4.04, 20.682], [-8.578, -1.594, 20.685], [-8.576, -11.36, 20.68], [-4.253, -8.931, 20.689], [-8.582, -6.492, 20.697], [-8.584, -4.039, 22.836], [-4.262, -1.581, 22.819], [-4.256, -11.355, 22.831], [-8.566, -8.932, 22.825], [-4.26, -6.501, 22.851], [-2.788, -4.11, 22.838], [-7.1, -1.666, 22.833], [-7.091, -11.426, 22.831], [-11.419, -8.987, 22.86], [-7.093, -6.564, 22.846], [-1.423, -1.509, 22.821], [-10.063, -11.293, 22.827], [-5.727, -8.866, 22.858], [-10.057, -6.425, 22.872], [-5.741, -3.976, 22.834]]}}], "notes_on_the_results": {"notes": ["at electron barriers under 0.11 eV the Fermi level is inside r²SCAN's own conduction band, whose electrons may hold the barrier up", "the search could add or remove atoms at the chemical potentials given, as if from a reservoir, and the interface energy includes what that gained; had the two crystals been their only source, with pure elements left over, the same cells would give 1.65 J/m², or less if those elements reacted in turn"]}, "run_times": ["structure search with the learned potential PET-MAD (203 atoms): 1,026 s on 16 vCPUs (AMD EPYC).", "r²SCAN relaxation in our DFT code (203 atoms): 274 s on 60 vCPUs (Intel Xeon).", "r²SCAN single point in our DFT code (203 atoms): 770 s on 60 vCPUs (Intel Xeon)."]}